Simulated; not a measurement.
{"formula": "Sr2GeO4", "space_group": "Ama2", "property": "spin–orbit splittings at the band edges", "method": {"name": "r²SCAN with spin–orbit coupling", "program": "dft", "known_error": "In our tests on 11 semiconductors with no atom heavier than tellurium, r²SCAN's split-off energies were typically 5% under the measured ones (in Carrier and Wei, arXiv:cond-mat/0403409), while its gaps are usually too narrow, and its spin splittings have had only one test against measurement (Sakano et al., arXiv:1205.3005)."}, "notes": ["The bands, and so the gap, were made self-consistent with spin–orbit coupling, with no atom moved.", "The remaining notes are on the crystal's structure and ground state.", "The gap in r²SCAN is typically 20 to 30% too narrow, by our tests."], "values": {"r²SCAN_gap_without_the_coupling_eV": 3.97, "r²SCAN_gap_with_the_coupling_eV": 3.97, "valence_top_at": "Γ", "conduction_bottom_at": "Γ", "valence_spin_splitting_meV": 0, "valence_spin_splitting_coefficient_α_eV_Å": "under 0.05", "conduction_spin_splitting_meV": 0, "conduction_spin_splitting_coefficient_α_eV_Å": "under 0.05"}, "structure": {"cell": {"a": 7.916, "b": 9.329, "c": 5.881}, "sites": [["Sr", "4a", 0, 0, 0], ["Sr", "4b", 0.25, 0.1704, 0.4978], ["Ge", "4b", 0.25, 0.3047, 0.0073], ["O", "4b", 0.25, 0.1306, 0.8932], ["O", "4b", 0.25, 0.4311, 0.7821], ["O", "8c", 0.0717, 0.3143, 0.1867]], "relaxed_in": "r²SCAN", "starting_structure": "a calculated one from the Open Quantum Materials Database"}, "ground_state": {"method": "r²SCAN", "program": "dft", "energy_above_hull_meV_per_atom": 58, "magnetic_order": "none"}, "notes_on_the_results": {"notes": ["Without the coupling, neither edge is a threefold level that lies clear of the other bands, so no split-off energy is given.", "Spins at the valence edge: the band's two branches lie within 1 meV of each other. Near Γ they have no splitting that is linear in k, or one with a coefficient under 0.05 eV Å. The fit gives about 0.007, which is too small to be resolved here.", "Spins at the conduction edge: the band's two branches lie within 1 meV of each other. Near Γ they have no splitting that is linear in k, or one with a coefficient under 0.05 eV Å. The fit gives about 0.006, which is too small to be resolved here.", "The remaining notes are on the crystal's structure and ground state.", "The crystal lies 58 meV per atom above another structure of this formula, one from the Materials Project in space group Pna2_1."]}, "run_times": {"this_property": ["r²SCAN+SOC single point with band energies (14 atoms, 48 k-points, with a search for the band edges over many further k-points): 48 s on 16 vCPUs (AMD EPYC)."]}}